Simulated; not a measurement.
{"formula": "CaYMo2O6", "space_group": "Pm", "property": "effective masses", "method": {"name": "r²SCAN+U without spin–orbit coupling or phonons, as the bare bands' conductivity masses, averaged over each edge's carriers at 300 K", "program": "The DFT code and BoltzTraP2 26.3.1"}, "notes": ["A carrier's mass is the harmonic mean over directions.", "The distance to the next band is the least at one k-point, among the states within 0.1 eV of the edge.", "The moments are held in their order, which a real crystal may have lost at 300 K. Another order, even of nearly the same energy, can halve or double a heavy mass.", "Values are capped at 50 mₑ. A heavier mass is only rough, and the interpolation's noise can make it far too light.", "These masses can depend strongly on the U, and with the same U two codes differed by a quarter in one of our tests. Real carriers in such a crystal may hop as small polarons, which are left out.", "The remaining notes are on the crystal's structure and ground state.", "The gap in r²SCAN+U may be too narrow, but a U on Mo or W can also open a gap in a crystal that is really a metal.", "r²SCAN+U can choose the wrong magnetic order, or give one to a crystal that really has none.", "With a U, an order of the d orbitals can distort a crystal far more than it really does."], "caution": "Some of these results are doubtful; see the notes after them.", "structure": {"cell": {"a": 5.418, "b": 7.955, "c": 5.687, "beta": 90.24}, "sites": [["Ca", "1a", 0, 0, 0], ["Ca", "1b", 0.4931, 0.5, 0.3889], ["Y", "1a", 0.4616, 0, 0.5109], ["Y", "1b", 0.9684, 0.5, 0.8826], ["Mo", "2c", 0.4854, 0.2487, 0.949], ["Mo", "2c", 0.9805, 0.2505, 0.4428], ["O", "1a", 0.5961, 0, 0.8878], ["O", "1a", 0.8537, 0, 0.3949], ["O", "1b", 0.0931, 0.5, 0.5018], ["O", "1b", 0.3596, 0.5, 0.9956], ["O", "2c", 0.1789, 0.1897, 0.7335], ["O", "2c", 0.2909, 0.1891, 0.2611], ["O", "2c", 0.6964, 0.3131, 0.649], ["O", "2c", 0.8063, 0.3132, 0.1453]], "relaxed_in": "r²SCAN+U (U = 2.7 eV on Mo)", "starting_structure": "a guess, made by putting other elements into another crystal's structure, and relaxing or resizing it with learned potentials"}, "values": {"electron_mass_mₑ": 5.5, "electron_masses_by_direction_mₑ": {"along c": 1.9, "along a": 39, "along b": "over 50"}, "electron_density_of_states_mass_mₑ": 12, "effective_density_of_conduction_states_at_300_K_per_cm3": 9.9e+20, "distance_to_the_next_conduction_band_of_its_spin_eV": 0.0, "hole_mass_mₑ": 5.0, "hole_masses_by_direction_mₑ": {"at 2° from [10−1]": 3.0, "along b": 5.9, "at 5° from [101]": 9.8}, "hole_density_of_states_mass_mₑ": 5.2, "effective_density_of_valence_states_at_300_K_per_cm3": 3e+20, "distance_to_the_next_valence_band_of_its_spin_eV": 0.0}, "ground_state": {"method": "r²SCAN+U", "program": "dft", "energy_above_hull_meV_per_atom": 9, "magnetic_order": "antiferromagnetic"}, "notes_on_the_results": {"notes": ["Electrons: 1.93 mₑ along c, 38.7 along a and 210 along b, with a harmonic mean of 5.47. Their density-of-states mass, with all bands and valleys, is 11.6 mₑ. Two bands of one spin meet at the edge, to within 5 meV.", "The magnetic cell is twice as large as the crystal's primitive cell. That folds the bands, so the next band can be the same one, brought from another wavevector.", "The remaining notes are on the crystal's structure and ground state.", "The crystal's relaxation began in space group Pmn2_1 with 20 atoms in the primitive cell, and didn't keep that symmetry.", "Against the structure on which the magnetic orders were first compared, the lowest one's relaxation shifts atoms by up to 0.07 Å."], "on_the_method": {"known_error": "We have no test on magnets or on bands as narrow as its electrons' and holes', whose masses depend strongly on the functional and the U, and whose real carriers often hop as small polarons."}}, "run_times": {"this_property": ["r²SCAN+U single point with band energies, 7 runs (40 atoms, 90 k-points, spin-polarised): from 72 s (bands at 12 k-points) to 8.3 min (bands at 320 k-points) on 16 vCPUs (Intel Xeon), summing to 33 min.", "BoltzTraP2, band interpolation and Boltzmann transport (40 atoms, 16 bands, 526 irreducible k-points): 16 s on 4 vCPUs (Intel Xeon).", "Together these used 8.7 vCPU-hours."]}}